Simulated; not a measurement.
{"material": "Cu₂As on ZnO(10-10)", "family": "contacts to zinc oxide and gallium oxide", "design": {"semiconductor": "ZnO", "face": "(10-10)", "contact": "Cu2As"}, "name": "Cu₂As on ZnO(10-10)", "semiconductor": "ZnO", "semiconductor_face": "(10-10)", "contact": "Cu2As", "contact_structure": "relaxed from COD 1527863", "contact_space_group": "P4/nmm", "spin": "none, so any magnetic order is left out", "terminating_element": null, "segregated_element": null, "method": "Periodic cells of alternating semiconductor and contact, each with two interfaces and its own orientation of the contact, which takes the strain. The learned potential PET-MAD chose each cell's endings and arrangement. Our DFT code then relaxed all but the semiconductor's middle in r²SCAN (PAW, 480 eV). A barrier joins r²SCAN's Fermi level to the bulk's HSE06 band edges through the electrostatic potential in that middle, with spin–orbit coupling in the valence edge. It and the interface energy are means of the cell's two interfaces. The interface energy is against the bulk semiconductor and the strained contact, whose strain energy is the learned potential's, at the chemical potentials given, which are in the middle of any range that is left free, and against the pure element for any added atoms. That with no reservoir has each cell at the potentials that favour it least, of those that the two crystals allow. A relaxation has settled once its forces are under 0.12 eV/Å and the next step promises under 0.03 eV, or once they are under 0.35 eV/Å and two steps have gained under 0.03 eV.", "check_against_measurements": {"summary": "This method failed its comparison with measurements on such contacts. Against published electron barriers of 28 contacts on ZnO and β-Ga₂O₃, it was 0.57 eV off (root mean square), and 0.28 eV too low on average. The difference between two contacts was 0.75 eV off, which is worse than the 0.25 eV of predicting none, as it makes barriers vary with the metal far more than measured ones do. Compounds and interface energies are unchecked. That comparison came before the search was made to favour stoichiometric faces, and a rerun of most of its cases was still worse than predicting none. The calculated gaps of ZnO and β-Ga₂O₃ are only 2.50 and 4.19 eV, against a measured 3.35 (as quoted in Allen's thesis, University of Canterbury, 2008) and 4.88 (as quoted by Mock et al., Physical Review B 96, 245205, 2017), so hole barriers are probably too low. So these values are this method's, and aren't known to be a real contact's.", "properties": {}}, "notes": ["with one cell, the barrier is that of the arrangement found, and another search could give a different one", "arsenic's chemical potential is against its layers as r²SCAN relaxed them, which lie much further apart than in grey arsenic", "every interface is clean and at 0 K; the search lets the outer 3 to 4 Å of each crystal mix, which for a reactive metal can take up most or all of the contact, as that may be only 11 Å thick", "the search is short and can miss the lowest arrangement, and the barriers have no image lowering or band bending", "the k-mesh is shifted to leave out the zone's centre, so states at a band's very edge aren't sampled; a negative barrier means that the Fermi level lies in the band, and its size is rough", "VASP supplied the band edges' small steps from the k-mesh to the true extrema, and the spin–orbit shift", "in choosing the cells, any more or less O than a stoichiometric face has was priced at whichever end of the semiconductor's range of chemical potentials favours it least"], "caution": "Some of these results are doubtful; see the notes after them.", "electron_barrier_eV": 0.04, "hole_barrier_eV": 2.46, "hse06_band_gap_eV": 2.5, "interface_energy_J_per_m2": 1.05, "interface_energy_with_no_reservoir_J_per_m2": 1.05, "values_are": "means over the cells", "cells_without_a_result": 0, "barrier_standard_error_eV": 0.27, "barrier_standard_error_is": "from the 0.27 eV by which such a contact's cells usually scatter", "chemical_potentials_against_the_elements_eV": {"Zn": -1.64, "O": -1.64, "Cu": 0.01, "As": 0.01}, "cells": [{"contact_face": "(100)", "contact_strains_percent": [5.8, -3.9], "area_angstrom2": 67.7, "formula": "As21Cu42O64Zn64", "electron_barrier_eV": 0.04, "hole_barrier_eV": 2.46, "interface_energy_J_per_m2": 1.05, "k_mesh": [4, 2, 1], "largest_force_eV_per_angstrom": 0.062, "relaxation_settled": true, "thickest_mixed_layer_angstrom": 0.0, "contact_atoms": 63, "contact_atoms_over_3.6_angstrom_from_the_semiconductors": 45, "structure_from_the_learned_potential": {"lattice_angstrom": [[3.239, 5.226, 0.0], [-9.716, 5.226, 0.0], [-0.253, 2.58, 36.066]], "species": ["Cu", "Cu", "Cu", "Cu", "Cu", "As", "As", "As", "Cu", "As", "As", "Cu", "Cu", "Cu", "Cu", "Cu", "Cu", "As", "O", "Zn", "O", "Zn", "Zn", "Zn", "O", "O", "Zn", "O", "O", "Zn", "O", "Zn", "O", "Zn", "O", "Zn", "Zn", "O", "O", "Zn", "Zn", "O", "O", "O", "O", "O", "Zn", "Zn", "Zn", "Zn", "Zn", "O", "Zn", "O", "Zn", "O", "Zn", "O", "Zn", "O", "Zn", "O", "Zn", "O", "Zn", "O", "Zn", "O", "Zn", "O", "Zn", "O", "Zn", "O", "Zn", "O", "Zn", "O", "Zn", "O", "Zn", "O", "Zn", "O", "Zn", "O", "Zn", "O", "Zn", "O", "Zn", "O", "Zn", "O", "Zn", "O", "Zn", "O", "Zn", "O", "Zn", "O", "Zn", "O", "Zn", "O", "Zn", "O", "Zn", "O", "Zn", "O", "Zn", "O", "Zn", "Zn", "Zn", "Zn", "O", "O", "O", "O", "O", "Zn", "Zn", "O", "Zn", "O", "Zn", "O", "Zn", "O", "Zn", "O", "Zn", "O", "O", "Zn", "O", "O", "Zn", "Zn", "O", "Zn", "Zn", "O", "As", "Cu", "Cu", "Cu", "Cu", "Cu", "Cu", "As", "As", "As", "Cu", "As", "As", "Cu", "Cu", "Cu", "Cu", "Cu", "Cu", "Cu", "Cu", "Cu", "Cu", "Cu", "As", "As", "As", "As", "As", "As", "Cu", "Cu", "Cu", "Cu", "Cu", "Cu", "Cu", "Cu", "Cu", "Cu", "Cu", "Cu", "As", "As", "As"], "cartesian_positions_angstrom": [[0.282, 1.879, -14.478], [-6.374, 5.42, -14.347], [-3.156, 3.747, -14.306], [-0.496, 4.41, -14.314], [-3.711, 6.358, -14.346], [-4.545, 8.639, -14.219], [-1.232, 6.903, -14.304], [1.895, 5.0, -14.207], [-6.936, 7.984, -14.181], [-4.657, 4.981, -12.654], [-7.817, 6.349, -12.624], [-2.154, 5.3, -12.632], [0.312, 5.982, -12.374], [-0.451, 0.964, -12.335], [0.938, 3.4, -12.312], [-4.662, 7.394, -12.129], [-1.474, 7.703, -12.004], [-1.586, 3.004, -11.97], [-4.862, 8.396, -10.439], [-8.094, 5.151, -10.406], [1.564, 3.302, -10.317], [-1.561, 5.436, -10.255], [1.612, 5.252, -10.249], [-4.843, 5.163, -10.2], [-4.86, 3.157, -10.17], [-1.606, 3.332, -10.104], [-6.515, 7.806, -9.497], [-6.505, 5.807, -9.393], [0.049, 0.604, -9.374], [-3.315, 7.82, -9.344], [-3.239, 5.833, -9.293], [0.089, 2.58, -9.28], [0.046, 5.884, -9.241], [-3.251, 2.627, -9.207], [-6.484, 8.422, -7.583], [-6.492, 5.222, -7.486], [-6.466, 10.4, -7.48], [-3.262, 8.461, -7.491], [0.007, 3.222, -7.445], [-3.235, 5.235, -7.403], [0.007, 5.194, -7.384], [-3.229, 3.258, -7.384], [-8.104, 5.837, -6.554], [1.654, 5.831, -6.538], [-4.884, 5.855, -6.546], [-1.611, 5.87, -6.518], [-4.889, 7.837, -6.558], [-8.062, 7.816, -6.545], [-1.652, 7.851, -6.518], [-1.602, 2.582, -6.498], [-1.62, 5.229, -4.646], [-1.616, 3.252, -4.659], [1.623, 5.22, -4.651], [1.624, 3.238, -4.692], [-4.861, 5.237, -4.662], [-4.862, 3.257, -4.664], [-8.097, 5.227, -4.664], [-4.862, 8.468, -4.695], [-3.239, 2.62, -3.74], [0.0, 5.866, -3.74], [0.0, 2.62, -3.74], [0.0, 0.64, -3.74], [-3.239, 7.846, -3.74], [-3.239, 5.866, -3.74], [-6.478, 7.846, -3.74], [-6.478, 5.866, -3.74], [0.0, 5.233, -1.87], [0.0, 3.253, -1.87], [0.0, 0.008, -1.87], [-6.478, 8.479, -1.87], [-3.239, 5.233, -1.87], [-3.239, 3.253, -1.87], [-6.478, 5.233, -1.87], [-3.239, 8.479, -1.87], [-1.619, 2.62, -0.935], [1.619, 5.866, -0.935], [1.619, 2.62, -0.935], [-8.097, 5.866, -0.935], [-4.858, 2.62, -0.935], [-1.619, 5.866, -0.935], [-4.858, 7.846, -0.935], [-4.858, 5.866, -0.935], [1.619, 5.233, 0.935], [1.619, 3.253, 0.935], [-8.097, 5.233, 0.935], [-4.858, 8.479, 0.935], [-1.619, 5.233, 0.935], [-1.619, 3.253, 0.935], [-4.858, 5.233, 0.935], [-4.858, 3.253, 0.935], [0.0, 2.62, 1.87], [0.0, 0.64, 1.87], [-6.478, 7.846, 1.87], [-6.478, 5.866, 1.87], [-3.239, 2.62, 1.87], [0.0, 5.866, 1.87], [-3.239, 7.846, 1.87], [-3.239, 5.866, 1.87], [0.0, 0.008, 3.74], [-6.478, 8.479, 3.74], [-6.478, 5.233, 3.74], [-3.239, 8.479, 3.74], [0.0, 5.233, 3.74], [0.0, 3.253, 3.74], [-3.239, 5.233, 3.74], [-3.239, 3.253, 3.74], [1.621, 2.618, 4.666], [-8.1, 5.859, 4.69], [-4.86, 7.853, 4.666], [-4.863, 5.873, 4.662], [-1.616, 2.608, 4.651], [1.622, 5.852, 4.693], [-4.86, 2.617, 4.646], [-1.615, 5.865, 4.661], [-1.598, 5.197, 6.5], [-4.891, 5.245, 6.517], [1.647, 5.211, 6.552], [-8.115, 5.227, 6.551], [-4.852, 3.264, 6.516], [1.62, 3.232, 6.552], [-4.881, 8.471, 6.552], [-1.589, 3.221, 6.538], [-3.226, 5.885, 7.373], [-3.238, 2.577, 7.378], [-3.231, 7.864, 7.418], [0.001, 5.832, 7.47], [0.018, 2.58, 7.476], [-6.496, 5.852, 7.501], [-6.49, 7.839, 7.494], [0.004, 0.6, 7.554], [-3.269, 5.242, 9.184], [-3.228, 3.27, 9.232], [0.064, 5.206, 9.324], [-3.23, 8.459, 9.313], [-6.533, 5.226, 9.367], [0.05, 3.235, 9.364], [-6.505, 8.437, 9.398], [-6.467, 10.432, 9.445], [-1.637, 5.911, 10.16], [-4.844, 5.801, 10.174], [-1.639, 2.69, 10.204], [-4.84, 7.796, 10.213], [1.61, 5.936, 10.243], [-4.807, 2.796, 10.289], [-8.094, 7.804, 10.428], [-8.092, 5.814, 10.444], [-1.925, 5.557, 12.01], [-4.519, 5.197, 12.05], [-7.942, 4.792, 12.116], [-1.645, 1.022, 12.181], [-3.156, 3.179, 12.357], [-0.72, 3.555, 12.386], [-2.38, 7.923, 12.618], [1.621, 3.815, 12.642], [-4.92, 7.64, 12.681], [-1.6, 2.32, 14.252], [2.556, 5.304, 14.328], [-4.672, 4.24, 14.327], [-7.999, 5.981, 14.266], [-3.895, 8.952, 14.375], [-0.785, 6.951, 14.319], [-3.449, 6.38, 14.335], [-6.655, 8.019, 14.353], [0.0, 4.416, 14.528], [-6.322, 5.332, 16.085], [0.192, 1.747, 16.078], [-3.094, 3.45, 16.128], [-2.386, 7.922, 16.232], [-5.59, 9.704, 16.169], [0.845, 6.158, 16.214], [-4.869, 7.333, 16.255], [1.642, 3.781, 16.284], [-1.678, 5.522, 16.09], [-4.756, 4.245, 18.064], [-7.992, 6.005, 18.055], [-1.552, 2.506, 18.024], [-3.958, 8.895, 18.063], [2.516, 5.41, 18.043], [-0.785, 7.067, 18.05], [-3.313, 6.283, 18.067], [-6.527, 8.065, 18.051], [-0.139, 4.564, 18.036], [-6.362, 5.333, 20.026], [0.165, 1.741, 20.04], [-3.034, 3.449, 19.996], [-2.384, 7.936, 19.899], [-5.649, 9.71, 19.937], [0.866, 6.168, 19.853], [-4.887, 7.333, 19.854], [1.617, 3.785, 19.815], [-1.651, 5.535, 19.99]]}, "structure_relaxed_in_r2scan": {"lattice_angstrom": [[3.239, 5.226, 0.0], [-9.716, 5.226, 0.0], [-0.231, 2.567, 36.081]], "species": ["Cu", "Cu", "Cu", "Cu", "Cu", "As", "As", "As", "Cu", "As", "As", "Cu", "Cu", "Cu", "Cu", "Cu", "Cu", "As", "O", "Zn", "O", "Zn", "Zn", "Zn", "O", "O", "Zn", "O", "O", "Zn", "O", "Zn", "O", "Zn", "O", "Zn", "Zn", "O", "O", "Zn", "Zn", "O", "O", "O", "O", "O", "Zn", "Zn", "Zn", "Zn", "Zn", "O", "Zn", "O", "Zn", "O", "Zn", "O", "Zn", "O", "Zn", "O", "Zn", "O", "Zn", "O", "Zn", "O", "Zn", "O", "Zn", "O", "Zn", "O", "Zn", "O", "Zn", "O", "Zn", "O", "Zn", "O", "Zn", "O", "Zn", "O", "Zn", "O", "Zn", "O", "Zn", "O", "Zn", "O", "Zn", "O", "Zn", "O", "Zn", "O", "Zn", "O", "Zn", "O", "Zn", "O", "Zn", "O", "Zn", "O", "Zn", "O", "Zn", "O", "Zn", "Zn", "Zn", "Zn", "O", "O", "O", "O", "O", "Zn", "Zn", "O", "Zn", "O", "Zn", "O", "Zn", "O", "Zn", "O", "Zn", "O", "O", "Zn", "O", "O", "Zn", "Zn", "O", "Zn", "Zn", "O", "As", "Cu", "Cu", "Cu", "Cu", "Cu", "Cu", "As", "As", "As", "Cu", "As", "As", "Cu", "Cu", "Cu", "Cu", "Cu", "Cu", "Cu", "Cu", "Cu", "Cu", "Cu", "As", "As", "As", "As", "As", "As", "Cu", "Cu", "Cu", "Cu", "Cu", "Cu", "Cu", "Cu", "Cu", "Cu", "Cu", "Cu", "As", "As", "As"], "cartesian_positions_angstrom": [[0.2, 1.928, -14.468], [-6.433, 5.378, -14.359], [-3.106, 3.798, -14.323], [-0.526, 4.46, -14.378], [-3.717, 6.346, -14.345], [-4.604, 8.596, -14.195], [-1.204, 6.945, -14.309], [1.869, 5.033, -14.18], [-7.009, 8.006, -14.259], [-4.665, 4.974, -12.665], [-7.816, 6.378, -12.63], [-2.147, 5.377, -12.631], [0.311, 5.972, -12.376], [-0.434, 0.968, -12.311], [0.931, 3.426, -12.337], [-4.618, 7.38, -12.089], [-1.424, 7.74, -11.986], [-1.596, 3.03, -12.044], [-4.851, 8.415, -10.424], [-8.105, 5.174, -10.408], [1.564, 3.332, -10.297], [-1.543, 5.46, -10.277], [1.611, 5.276, -10.269], [-4.831, 5.186, -10.197], [-4.846, 3.189, -10.148], [-1.61, 3.357, -10.159], [-6.52, 7.824, -9.502], [-6.503, 5.823, -9.392], [0.043, 0.622, -9.361], [-3.3, 7.843, -9.337], [-3.221, 5.857, -9.294], [0.07, 2.601, -9.309], [0.051, 5.904, -9.231], [-3.222, 2.644, -9.22], [-6.48, 8.43, -7.572], [-6.49, 5.238, -7.496], [-6.469, 10.41, -7.492], [-3.257, 8.479, -7.474], [-0.001, 3.227, -7.45], [-3.224, 5.246, -7.418], [0.007, 5.198, -7.399], [-3.222, 3.273, -7.382], [-8.104, 5.844, -6.549], [1.652, 5.834, -6.526], [-4.878, 5.863, -6.544], [-1.607, 5.881, -6.509], [-4.886, 7.845, -6.558], [-8.069, 7.824, -6.557], [-1.641, 7.86, -6.524], [-1.602, 2.582, -6.502], [-1.62, 5.229, -4.651], [-1.616, 3.253, -4.654], [1.624, 5.216, -4.654], [1.623, 3.237, -4.688], [-4.861, 5.239, -4.67], [-4.862, 3.26, -4.659], [-8.096, 5.23, -4.672], [-4.863, 8.472, -4.686], [-3.239, 2.62, -3.74], [0.0, 5.866, -3.74], [0.0, 2.62, -3.74], [0.0, 0.64, -3.74], [-3.239, 7.846, -3.74], [-3.239, 5.866, -3.74], [-6.478, 7.846, -3.74], [-6.478, 5.866, -3.74], [0.0, 5.233, -1.87], [0.0, 3.253, -1.87], [0.0, 0.008, -1.87], [-6.478, 8.479, -1.87], [-3.239, 5.233, -1.87], [-3.239, 3.253, -1.87], [-6.478, 5.233, -1.87], [-3.239, 8.479, -1.87], [-1.619, 2.62, -0.935], [1.619, 5.866, -0.935], [1.619, 2.62, -0.935], [-8.097, 5.866, -0.935], [-4.858, 2.62, -0.935], [-1.619, 5.866, -0.935], [-4.858, 7.846, -0.935], [-4.858, 5.866, -0.935], [1.619, 5.233, 0.935], [1.619, 3.253, 0.935], [-8.097, 5.233, 0.935], [-4.858, 8.479, 0.935], [-1.619, 5.233, 0.935], [-1.619, 3.253, 0.935], [-4.858, 5.233, 0.935], [-4.858, 3.253, 0.935], [0.0, 2.62, 1.87], [0.0, 0.64, 1.87], [-6.478, 7.846, 1.87], [-6.478, 5.866, 1.87], [-3.239, 2.62, 1.87], [0.0, 5.866, 1.87], [-3.239, 7.846, 1.87], [-3.239, 5.866, 1.87], [0.0, 0.008, 3.74], [-6.478, 8.479, 3.74], [-6.478, 5.233, 3.74], [-3.239, 8.479, 3.74], [0.0, 5.233, 3.74], [0.0, 3.253, 3.74], [-3.239, 5.233, 3.74], [-3.239, 3.253, 3.74], [1.621, 2.62, 4.672], [-8.099, 5.862, 4.682], [-4.861, 7.853, 4.673], [-4.862, 5.875, 4.658], [-1.615, 2.603, 4.653], [1.622, 5.85, 4.689], [-4.861, 2.615, 4.65], [-1.615, 5.865, 4.656], [-1.599, 5.197, 6.504], [-4.878, 5.253, 6.524], [1.646, 5.218, 6.562], [-8.106, 5.233, 6.55], [-4.852, 3.274, 6.504], [1.624, 3.238, 6.547], [-4.873, 8.477, 6.549], [-1.589, 3.223, 6.526], [-3.22, 5.899, 7.375], [-3.24, 2.58, 7.383], [-3.221, 7.873, 7.436], [-0.002, 5.837, 7.467], [0.016, 2.588, 7.486], [-6.489, 5.864, 7.492], [-6.485, 7.848, 7.501], [0.013, 0.607, 7.543], [-3.238, 5.265, 9.204], [-3.223, 3.296, 9.208], [0.05, 5.226, 9.344], [-3.214, 8.479, 9.317], [-6.511, 5.242, 9.369], [0.051, 3.252, 9.352], [-6.495, 8.449, 9.393], [-6.459, 10.442, 9.446], [-1.632, 5.943, 10.196], [-4.827, 5.823, 10.17], [-1.647, 2.722, 10.21], [-4.825, 7.809, 10.218], [1.618, 5.972, 10.206], [-4.781, 2.83, 10.313], [-8.098, 7.822, 10.423], [-8.077, 5.828, 10.441], [-1.859, 5.59, 12.078], [-4.463, 5.213, 12.05], [-7.892, 4.772, 12.092], [-1.628, 1.037, 12.147], [-3.122, 3.174, 12.357], [-0.679, 3.551, 12.363], [-2.319, 7.983, 12.626], [1.638, 3.846, 12.637], [-4.923, 7.619, 12.699], [-1.608, 2.338, 14.224], [2.502, 5.316, 14.353], [-4.63, 4.28, 14.347], [-8.029, 5.939, 14.256], [-3.876, 8.95, 14.352], [-0.784, 6.991, 14.389], [-3.376, 6.411, 14.309], [-6.697, 7.987, 14.359], [-0.06, 4.383, 14.556], [-6.382, 5.311, 16.112], [0.191, 1.723, 16.097], [-3.14, 3.434, 16.269], [-2.413, 7.933, 16.233], [-5.608, 9.685, 16.171], [0.847, 6.175, 16.221], [-4.92, 7.309, 16.196], [1.613, 3.758, 16.283], [-1.694, 5.486, 16.105], [-4.814, 4.277, 18.06], [-7.978, 6.023, 18.056], [-1.524, 2.526, 18.04], [-4.003, 8.865, 18.064], [2.511, 5.415, 18.048], [-0.84, 7.006, 18.059], [-3.331, 6.29, 18.05], [-6.516, 8.105, 18.052], [-0.068, 4.568, 18.05], [-6.425, 5.324, 20.03], [0.196, 1.712, 20.013], [-3.091, 3.432, 19.87], [-2.404, 7.957, 19.89], [-5.659, 9.672, 19.946], [0.873, 6.189, 19.858], [-4.926, 7.296, 19.882], [1.588, 3.773, 19.853], [-1.676, 5.498, 19.992]]}}], "notes_on_the_results": {"notes": ["at electron barriers under 0.37 eV the Fermi level is inside r²SCAN's own conduction band, whose electrons may hold the barrier up"]}, "run_times": ["structure search with the learned potential PET-MAD (191 atoms): 926 s on 16 vCPUs (AMD EPYC).", "r²SCAN relaxation in our DFT code (191 atoms): 316 s on 16 vCPUs (Intel Xeon).", "r²SCAN single point in our DFT code (191 atoms): 1,691 s on 16 vCPUs (Intel Xeon)."]}